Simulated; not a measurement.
{"formula": "Sr2InVO6", "space_group": "Fm-3m", "property": "band gap", "method": {"name": "HSE06, without phonons or spin–orbit coupling, but for the values that name the coupling", "program": "dft", "known_error": "In our tests on 25 oxides of early transition metals to which it gave 2 to 4 eV, HSE06 missed the measured gap, mostly an edge of absorption, by 0.4 eV on average, and was usually too wide."}, "values": {"band_gap_eV": 3.1, "gap_type": "indirect", "valence_top_at": "Γ", "conduction_bottom_at": "X", "least_direct_gap_eV": 3.18, "least_direct_gap_at": "X", "band_gap_with_spin_orbit_eV": 3.09}, "structure": {"cell": {"a": 7.96}, "sites": [["Sr", "8c", 0.25, 0.25, 0.25], ["In", "4a", 0, 0, 0], ["V", "4b", 0.5, 0.5, 0.5], ["O", "24e", 0.2654, 0, 0]], "relaxed_in": "r²SCAN", "starting_structure": "a calculated one from the Materials Project"}, "ground_state": {"method": "r²SCAN", "program": "dft", "energy_above_hull_meV_per_atom": 129, "band_gap_eV": 1.97, "magnetic_order": "none"}, "notes_on_the_results": {"notes": ["The gap with spin–orbit coupling is HSE06's, less the 0.01 eV that the coupling takes from the gap in r²SCAN on this structure."]}, "run_times": {"this_property": ["HSE06 single point (10 atoms, 4×4×4 k-mesh): 7 s on 16 vCPUs (AMD EPYC).", "r²SCAN+SOC single point with band energies (10 atoms, 4×4×4 k-mesh, with a search for the band edges over many further k-points): 5 s on 16 vCPUs (AMD EPYC).", "Together these used 3.2 vCPU-minutes.", "Of these, the runs added for a study of the band edges with spin–orbit coupling (methods run: r²SCAN+SOC) used 80 vCPU-seconds.", "A calculation may also rest on runs that weren't added for it."]}}